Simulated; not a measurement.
{"formula": "Sc2NiIr", "space_group": "P4/mmm", "property": "electric field gradients and quadrupole couplings", "method": {"name": "r²SCAN", "program": "our DFT code", "known_error": "These runs use's own PAW data, which differ from the ground state's."}, "notes": ["The gradients are for atoms at rest. Vzz is the tensor's principal value of largest size. A coupling is the size of eQVzz/h, for the isotope's tabulated quadrupole moment Q (Stone, IAEA, INDC(NDS)-0833, 2021).", "Spin–orbit coupling is left out, which can move the gradients at and beside Ir. In our tests it moved some heavy elements' by next to nothing, and Bi's in Bi₂Se₃ by over half."], "caution": "Some of these results are doubtful; see the notes after them.", "structure": {"cell": {"a": 4.525, "c": 3.161}, "sites": [["Sc", "2e", 0, 0.5, 0.5], ["Ni", "1a", 0, 0, 0], ["Ir", "1c", 0.5, 0.5, 0]], "relaxed_in": "r²SCAN", "starting_structure": "a calculated one from the Open Quantum Materials Database"}, "values": {"sites": {"Sc": {"Vzz_1e21_V_per_m2": -2.37, "asymmetry": 0.86, "isotope": "45Sc", "quadrupole_coupling_size_MHz": 12.6, "highest_NQR_line_MHz": 2.49}, "Ni": {"Vzz_1e21_V_per_m2": 0.3, "asymmetry": 0.0, "isotope": "61Ni", "quadrupole_coupling_size_MHz": 1.19, "highest_NQR_line_MHz": 0.593}, "Ir": {"Vzz_1e21_V_per_m2": -7.48, "asymmetry": 0.0, "Vzz_axis": "along c", "isotope": "191Ir", "quadrupole_coupling_size_MHz": 148, "highest_NQR_line_MHz": 73.8}}}, "ground_state": {"method": "r²SCAN", "program": "our DFT code", "energy_above_hull_meV_per_atom": 16, "magnetic_order": "none"}, "notes_on_the_results": {"notes": ["By Löwdin's projections in our DFT code, Ir's d orbitals hold 8.15 electrons, and dxy + dx²−y² − (dxz + dyz)/2 − dz² is +0.04, with z along the axis of Vzz. These counts move charge from anions to cations, so they compare only between sites with like neighbours, and to about 0.03 electron. A positive imbalance makes Vzz more positive, but uneven p orbitals, which aren't counted, often outweigh it.", "The gradient at Ir is less sure than the known error says.", "The gradient at Ni is less sure than the known error says. In our repeats of gradients over 0.3 × 10²¹ V/m² that passed our other checks, our DFT code's and VASP's sizes differed by over a quarter at 17 of 48 sites of Ni, against 4% of the sites of most other elements.", "At Sc and Ni, a coarser mesh of k-points may change the gradient by up to a quarter, or by 0.04 × 10²¹ V/m² where it is small.", "Where the asymmetry is near 1, Vzz's sign and axis say little.", "The remaining notes are on the crystal's structure and ground state.", "The crystal lies 16 meV per atom above another structure of this formula, one from the Materials Project in space group Fm-3m."]}, "run_times": {"this_property": ["Our DFT code, r²SCAN single point with electric field gradients (4 atoms, 15,876 k-points): 3.0 min on 4 vCPUs (Intel Xeon).", "Our DFT code, r²SCAN single point with electric field gradients on a coarser k-mesh as a check (4 atoms, 5,832 k-points): 56 s on 4 vCPUs (Intel Xeon).", "Our DFT code, r²SCAN single point (4 atoms, 3,328 k-points): 25 s on 4 vCPUs (AMD EPYC).", "Together these used 17 vCPU-minutes."]}}